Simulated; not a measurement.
{"step": "Rh(cod)(Cp)* + O* → Rh(Cp)* + cyclo[CH(O)CH2CH2CHCHCH2CH2CH]*", "covered_by": "O*, 12 in the cell, or 7.6 a nm²", "abbreviations": {"cod": "1,5-cyclooctadiene, C8H12", "Cp": "cyclopentadienyl, C5H5"}, "face": "Rh(111)", "about": "Part of a network of reactions for the thermal atomic layer deposition of Rh on itself. The slab was cut from the crystal at rev-vdW-DF2's lattice (a = 3.811 Å), and is 6.6 Å thick, with its lowest 50% of atoms held. In rev-vdW-DF2's tests of this slab with Cl, CO and an adatom, a finer k-mesh than the energies' moved an energy of adsorption by up to 0.01 eV (0.6%), a wider cell (where the site was the same) by 0.04 eV (2.1%), and more held layers by 0.06 eV (3.0%), where the percentages are of those energies' mean size. The clean slab has no moment in rev-vdW-DF2, but r²SCAN+rVV10 has a magnetic state that is 3 meV an atom lower, which isn't used.", "method": "Plane-wave PAW DFT in our DFT code. rev-vdW-DF2 made the structures and vibrations, from starts that learned potentials proposed, and r²SCAN+rVV10, optB88-vdW and RPBE are single points on those structures. optB88-vdW is close kin to rev-vdW-DF2, so their agreement shows little. RPBE has no dispersion, so it binds large fragments too weakly, to the slab and to each other. A star marks what is adsorbed. Energies are electronic, with no zero-point energy unless they say so. PET-MAD ran with D3 dispersion. The slab is Rh100, with its lowest 50 atoms held, in a cell of 1.57 nm² by 27.5 Å, with a dipole correction. Its k-mesh is 2×2 shifted for structures and 3×3 for energies, which are extrapolated from a Gaussian smearing of 0.2 eV. Each energy had a search for lower electronic states. rev-vdW-DF2's also tested for a magnet, and the other methods have spin only where it found one. In a bond or a structure the slab's atoms are marked (s) and the layer's (l), and z is from the slab's highest atom under the layer alone. Atoms count as bonded within 1.22 times the sum of their covalent radii plus 0.1 Å, and hollows of different stacking aren't told apart. Wavenumbers are with the slab held still, so by the reduced mass the stretch of a bond to one of its atoms is too low, by up to about half where that atom is much the lighter. The layer is held still too, so the stretch of a heavy atom's bond to one of its light atoms can be several times too low. The layer's copies are spectators, and whatever the equation names is added to them. Every structure has that same count, which stay whole on the slab but are arranged anew, and its energy is taken against the layer alone, as its own search arranged it, which needn't be the lowest way. What is added can squeeze the spectators into the rest of a small cell, which can cost more than on a wide face at this coverage. Only a metal atom that is added, bare or in a complex, may bond to spectators, and not if one of its ligands is their like. Any other bond to one counts as another species, and so as another step. Whether such a layer would form, or last at a process's temperature, isn't tested here. Each reactant and product is at its lowest found, in a cell of its own with the whole layer. But Rh(cod)(Cp)* was sought by landing the free molecule, so a lower form may lie behind a barrier. A path may pass through such a form, and the values still count from the given one.", "the_layer_alone_in_rev-vdW-DF2": {"copies_by_their_bonds": {"O to 3 Rh": 12}}, "search": "The learned potential PET-MAD began 64 scans, and refined the lowest.", "known_errors": ["Against 15 barriers of small molecules on Ru, Rh, Ir and NiAl, derived from measurements (three are those of functionals that match molecular beams, one of them RPBE), the mean absolute error was 0.41 eV (46% of the mean size) in rev-vdW-DF2, 0.50 (55%) in r²SCAN+rVV10, 0.35 (39%) in optB88-vdW and 0.16 (18%) in RPBE. On average rev-vdW-DF2 put the 7 from the gas 0.56 eV (77%) too low, the 5 splittings on the surface 0.29 eV (31%) too low and the 3 recombinations 0.28 eV (22%) too high. In rev-vdW-DF2, 29 differences between them of over 0.2 eV (0.87 on average) were 58% off, and 86% had the right sign. So rev-vdW-DF2 missed our pass mark (0.2 eV and 25%, with differences under 50% off and 85% right in sign). RPBE met it. Trends between faces are barely tested. No measured case had a halogen, a precursor or a large ligand, or was on Mo or a silicide.", "In all 26 whole reactions that were checked against tabulated enthalpies (of metal halides, carbonyls and RuO₄), all four methods put the way from the gaseous precursor to the film too far uphill, by a mean 1.6 to 1.9 eV a molecule (47% to 57% of the mean size). Their spread doesn't show this error, and how it's shared among the steps is unknown.", "That check is of clean faces. Among spectators only two values were checked, water's binding among O on Ru and CO's barrier to burning among O on Rh (with 0.44 of a layer, against the measured 0.5), and the mean absolute error was 0.18 eV (20% of the mean size) in rev-vdW-DF2, 0.33 (37%) in r²SCAN+rVV10, 0.18 (21%) in optB88-vdW and 0.27 (30%) in RPBE. These are too few for a pass.", "A lower arrangement may exist. A fragment that is no step's reactant has seldom had such a start.", "Of 161 random states and tops on covered faces, a search twice as long from another seed found one lower by over 0.1 eV for 29 (18%), by 1.12 eV at most, and only a higher one for 25. It found one for 1 of the 2 that had none.", "In 14 random cases with no spin in the narrower cells, VASP's r²SCAN+rVV10 gave the saddles' heights over their two ends within 0.008 eV of this program's on average (1.0% of their mean size), and 0.04 eV at worst."], "outcome": "Its barrier is unknown, which doesn't show that the step is slow. DFT converged no saddle on the lowest proposed path, and gave no sound estimate of its top.", "run_times": ["a search for a fragment's layers with the learned potential PET-MAD (133 atoms): 1,316 s on 16 vCPUs (AMD EPYC).", "anneals by molecular dynamics, and relaxations with a learned potential, and not DFT (112 atoms): 91 s on one shared H100.", "relaxations with a learned potential, and not DFT (112 atoms): 1 s on one shared H100.", "rev-vdW-DF2 relaxation of a slab in our DFT code, 4 runs (112 atoms): 83 to 113 s each on 16 vCPUs (AMD EPYC).", "rev-vdW-DF2 single point on a slab in our DFT code, with a search for lower electronic states, 3 runs (112 atoms): 72 to 828 s each on 16 vCPUs (AMD EPYC).", "a search for a fragment's poses with the learned potential PET-MAD (131 atoms): 1,422 s on 16 vCPUs (AMD EPYC).", "a search for a step's saddles with the learned potential PET-MAD, 2 runs (132 to 144 atoms): 5,859 to 8,983 s each on 16 vCPUs (AMD EPYC).", "a search for a fragment's poses among spectators with the learned potential PET-MAD (143 atoms): 361 s on 16 vCPUs (AMD EPYC).", "a run of our DFT code that needed more memory (144 atoms): 35,774 s on 16 vCPUs (Intel Xeon).", "rev-vdW-DF2 search for a saddle and its ends in our DFT code, with the learned potential PET-MAD choosing the steps (144 atoms): 16,765 s on 32 vCPUs (AMD EPYC).", "r²SCAN+rVV10 single point on a slab in our DFT code, with a search for lower electronic states (112 atoms): 408 s on 16 vCPUs (AMD EPYC).", "optB88-vdW single point on a slab in our DFT code, with a search for lower electronic states (112 atoms): 104 s on 16 vCPUs (AMD EPYC).", "RPBE single point on a slab in our DFT code, with a search for lower electronic states (112 atoms): 100 s on 16 vCPUs (AMD EPYC).", "rev-vdW-DF2 relaxation of a held top in our DFT code, with the learned potential PET-MAD choosing the steps (144 atoms): 1,031 s on 16 vCPUs (Intel Xeon)."]}